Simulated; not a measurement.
{"material": "Ag(001) on TiN(001) (rock salt structure)", "family": "metal films on conducting carbides and nitrides", "design": {"metal": "Ag(001)", "substrate": "TiN(001)"}, "interface": "Ag(001) on TiN(001) (rock salt structure)", "metal_structure": "fcc", "model": "A clean film on a clean face, at 0 K. It is strained to a common cell with at least six of its atoms to a layer, and never to a smaller one or a multiple of that, even where the two lattices match, so it usually meets the face at many different sites. The work of adhesion is the work to part them, or twice the metal's surface energy if that is less. The contact angle follows from it by the Young–Dupré equation.", "method": "r²SCAN+rVV10 with PAW at 450 eV, in the DFT code. The learned potential PET-MAD searched for the face's reconstruction and the film's placing, and DFT relaxed the lowest that it found, with the ceramic's lower half held and the film's outer layers rigid. There is no dipole correction. Each material's crystal and surface energy, and an insulator's band edges, were calculated once beforehand, and aren't among this design's timed runs.", "check_against_measurements": {"summary": "The work of adhesion was compared with published wetting, mostly read at second hand (Samsonov 1980, Xiao 1996, Nicholas 1998, Frage 2002, and others). Nearly all is of liquid drops, whose works were divided by 0.78, the median ratio of the liquids' measured tensions to the calculated surface energies. Only six pairs on these crystals were scored, too few for a verdict. Changes between Ag, Cu, Co and Ni on TiN were 0.89 J/m² off, against 1.68 for predicting none. The one change of substrate was 2.7 J/m² off, against a single doubtful angle for Co on ZrN, so the least change is supported only for a change of metal. On TiN and TiC, Ag, Cu, Co and Sn came out 0.5 to 1.2 J/m² too high. Pairs that reacted in the laboratory or were disputed were left out, though some are allowed here, such as Co on TiC. The angle was not scored, and the height is unchecked. Those six are all on the rock salt structure. Two that were found later, Cu on Mo₂C and Ag on Ti₂SnC, were missed by 0.1 and 0.2 J/m². The second was calculated to wet fully, so its value is just twice silver's surface energy. The other structures are unchecked, as are films of Sb, Bi and compounds.", "properties": {"work of adhesion": {"bar": "missed, with an error in a change of 1.30 J/m² where at most 0.45 was allowed, on 4 independent changes where 8 were needed", "least_change_taken_as_resolved": "1.5 J/m²"}}}, "work_of_adhesion_J_per_m2": 1.31, "work_to_part_J_per_m2": 1.31, "work_to_part_before_sides_relax_J_per_m2": 1.52, "work_to_part_by_PET_MAD_J_per_m2": 0.78, "contact_angle_degrees": 89, "metal_surface_energy_J_per_m2": 1.29, "ceramic_surface_energy_mean_of_both_faces_J_per_m2": 1.86, "first_layer_above_highest_ceramic_atom_angstrom": 2.65, "first_layer_to_nearest_ceramic_atom": {"Ag–Ti": {"least_angstrom": 2.87, "mean_angstrom": 2.99}, "Ag–N": {"least_angstrom": 2.61, "mean_angstrom": 2.91}}, "area_angstrom2": 80.3, "film_principal_strains": [-0.0165, -0.0165], "angle_as_laid_between_film_shortest_in_plane_bond_and_face_shortest_repeat_degrees": 18.4, "k_mesh": [3, 3, 1], "structure_relaxed_by_PET_MAD": {"cell_angstrom": [[8.963, 0.0, 0.0], [0.0, 8.963, 0.0], [0.0, 0.0, 26.414]], "elements": ["Ti", "Ti", "Ti", "Ti", "Ti", "Ti", "Ti", "Ti", "Ti", "N", "N", "N", "N", "N", "N", "N", "N", "N", "Ti", "Ti", "Ti", "Ti", "Ti", "Ti", "Ti", "Ti", "Ti", "N", "N", "N", "N", "N", "N", "N", "N", "N", "Ti", "Ti", "Ti", "Ti", "Ti", "Ti", "Ti", "Ti", "Ti", "N", "N", "N", "N", "N", "N", "N", "N", "N", "Ti", "Ti", "Ti", "Ti", "Ti", "Ti", "Ti", "Ti", "Ti", "N", "N", "N", "N", "N", "N", "N", "N", "N", "Ag", "Ag", "Ag", "Ag", "Ag", "Ag", "Ag", "Ag", "Ag", "Ag", "Ag", "Ag", "Ag", "Ag", "Ag", "Ag", "Ag", "Ag", "Ag", "Ag", "Ag", "Ag", "Ag", "Ag", "Ag", "Ag", "Ag", "Ag", "Ag", "Ag", "Ag", "Ag", "Ag", "Ag", "Ag", "Ag", "Ag", "Ag", "Ag", "Ag"], "positions_angstrom": [[1.494, 1.493, 5.66], [1.494, 4.481, 5.66], [1.494, 7.469, 5.66], [4.481, 1.493, 5.66], [4.481, 4.481, 5.66], [4.481, 7.469, 5.66], [7.469, 1.493, 5.66], [7.469, 4.481, 5.66], [7.469, 7.469, 5.66], [8.963, 2.987, 5.5], [8.963, 5.975, 5.5], [8.963, 8.963, 5.5], [2.987, 2.987, 5.5], [2.987, 5.975, 5.5], [2.987, 8.963, 5.5], [5.975, 2.987, 5.5], [5.975, 5.975, 5.5], [5.975, 8.963, 5.5], [0.0, 0.0, 7.657], [0.0, 2.988, 7.657], [0.0, 5.975, 7.657], [2.988, 0.0, 7.657], [2.988, 2.988, 7.657], [2.988, 5.975, 7.657], [5.975, 0.0, 7.657], [5.975, 2.988, 7.657], [5.975, 5.975, 7.657], [1.494, 1.494, 7.657], [1.494, 4.481, 7.657], [1.494, 7.469, 7.657], [4.481, 1.494, 7.657], [4.481, 4.481, 7.657], [4.481, 7.469, 7.657], [7.469, 1.494, 7.657], [7.469, 4.481, 7.657], [7.469, 7.469, 7.657], [1.494, 1.501, 9.761], [1.488, 4.482, 9.761], [1.491, 7.474, 9.758], [4.484, 1.498, 9.758], [4.475, 4.481, 9.758], [4.481, 7.471, 9.753], [7.476, 1.494, 9.76], [7.469, 4.476, 9.76], [7.472, 7.466, 9.757], [0.002, 2.987, 9.815], [0.0, 5.973, 9.808], [0.004, 0.0, 9.808], [2.988, 2.989, 9.81], [2.986, 5.976, 9.805], [2.99, 0.003, 9.805], [5.978, 2.986, 9.807], [5.976, 5.972, 9.804], [5.98, -0.001, 9.805], [8.982, 8.955, 11.845], [8.962, 2.985, 11.86], [8.944, 5.975, 11.845], [3.01, 8.98, 11.835], [2.992, 3.009, 11.848], [2.972, 5.998, 11.836], [5.994, 8.942, 11.836], [5.972, 2.97, 11.843], [5.955, 5.958, 11.834], [1.504, 1.499, 11.911], [1.489, 4.49, 11.91], [1.498, 7.474, 11.889], [4.489, 1.494, 11.888], [4.477, 4.485, 11.887], [4.484, 7.47, 11.863], [7.476, 1.484, 11.91], [7.462, 4.475, 11.908], [7.47, 7.463, 11.884], [8.955, 7.41, 14.684], [6.291, 6.609, 14.709], [3.7, 5.575, 14.691], [9.99, 4.688, 14.552], [7.925, 10.126, 14.56], [5.268, 9.196, 14.713], [2.671, 8.176, 14.696], [7.199, 3.95, 14.564], [4.486, 11.866, 14.681], [10.723, 10.849, 14.55], [10.755, 6.456, 16.759], [8.097, 5.595, 16.737], [5.417, 4.701, 16.764], [2.682, 3.778, 16.728], [9.832, 9.197, 16.732], [7.172, 8.332, 16.769], [4.478, 7.387, 16.802], [8.966, 11.878, 16.652], [6.283, 11.008, 16.74], [3.543, 10.08, 16.762], [8.964, 7.391, 18.876], [6.275, 6.495, 18.876], [3.586, 5.598, 18.876], [9.86, 4.702, 18.876], [8.068, 10.08, 18.876], [5.379, 9.184, 18.876], [2.69, 8.287, 18.876], [7.171, 3.806, 18.876], [4.482, 11.872, 18.876], [10.757, 10.976, 18.876], [10.757, 6.495, 20.914], [8.068, 5.598, 20.914], [5.379, 4.702, 20.914], [2.69, 3.806, 20.914], [9.86, 9.184, 20.914], [7.172, 8.287, 20.914], [4.483, 7.391, 20.914], [8.964, 11.872, 20.914], [6.275, 10.976, 20.914], [3.586, 10.08, 20.914]]}, "structure_relaxed_by_DFT": {"cell_angstrom": [[8.963, 0.0, 0.0], [0.0, 8.963, 0.0], [0.0, 0.0, 26.414]], "elements": ["Ti", "Ti", "Ti", "Ti", "Ti", "Ti", "Ti", "Ti", "Ti", "N", "N", "N", "N", "N", "N", "N", "N", "N", "Ti", "Ti", "Ti", "Ti", "Ti", "Ti", "Ti", "Ti", "Ti", "N", "N", "N", "N", "N", "N", "N", "N", "N", "Ti", "Ti", "Ti", "Ti", "Ti", "Ti", "Ti", "Ti", "Ti", "N", "N", "N", "N", "N", "N", "N", "N", "N", "Ti", "Ti", "Ti", "Ti", "Ti", "Ti", "Ti", "Ti", "Ti", "N", "N", "N", "N", "N", "N", "N", "N", "N", "Ag", "Ag", "Ag", "Ag", "Ag", "Ag", "Ag", "Ag", "Ag", "Ag", "Ag", "Ag", "Ag", "Ag", "Ag", "Ag", "Ag", "Ag", "Ag", "Ag", "Ag", "Ag", "Ag", "Ag", "Ag", "Ag", "Ag", "Ag", "Ag", "Ag", "Ag", "Ag", "Ag", "Ag", "Ag", "Ag", "Ag", "Ag", "Ag", "Ag"], "positions_angstrom": [[1.494, 1.493, 5.66], [1.494, 4.481, 5.66], [1.494, 7.469, 5.66], [4.481, 1.493, 5.66], [4.481, 4.481, 5.66], [4.481, 7.469, 5.66], [7.469, 1.493, 5.66], [7.469, 4.481, 5.66], [7.469, 7.469, 5.66], [8.963, 2.987, 5.5], [8.963, 5.975, 5.5], [8.963, 8.963, 5.5], [2.987, 2.987, 5.5], [2.987, 5.975, 5.5], [2.987, 8.963, 5.5], [5.975, 2.987, 5.5], [5.975, 5.975, 5.5], [5.975, 8.963, 5.5], [0.0, 0.0, 7.657], [0.0, 2.988, 7.657], [0.0, 5.975, 7.657], [2.988, 0.0, 7.657], [2.988, 2.988, 7.657], [2.988, 5.975, 7.657], [5.975, 0.0, 7.657], [5.975, 2.988, 7.657], [5.975, 5.975, 7.657], [1.494, 1.494, 7.657], [1.494, 4.481, 7.657], [1.494, 7.469, 7.657], [4.481, 1.494, 7.657], [4.481, 4.481, 7.657], [4.481, 7.469, 7.657], [7.469, 1.494, 7.657], [7.469, 4.481, 7.657], [7.469, 7.469, 7.657], [1.497, 1.504, 9.758], [1.484, 4.484, 9.758], [1.491, 7.475, 9.75], [4.487, 1.499, 9.75], [4.476, 4.479, 9.75], [4.482, 7.471, 9.745], [7.48, 1.491, 9.757], [7.467, 4.472, 9.757], [7.474, 7.464, 9.749], [0.001, 2.988, 9.819], [-0.002, 5.974, 9.808], [0.004, 0.002, 9.809], [2.986, 2.992, 9.81], [2.984, 5.978, 9.8], [2.99, 0.005, 9.801], [5.977, 2.985, 9.808], [5.974, 5.972, 9.799], [5.98, -0.0, 9.798], [8.987, 8.951, 11.853], [8.961, 2.985, 11.872], [8.938, 5.98, 11.852], [3.021, 8.984, 11.839], [2.996, 3.016, 11.854], [2.97, 6.01, 11.837], [5.997, 8.936, 11.834], [5.968, 2.967, 11.851], [5.947, 5.96, 11.835], [1.504, 1.498, 11.89], [1.49, 4.492, 11.889], [1.498, 7.475, 11.862], [4.488, 1.493, 11.861], [4.477, 4.488, 11.86], [4.483, 7.471, 11.838], [7.474, 1.484, 11.886], [7.46, 4.479, 11.886], [7.467, 7.464, 11.857], [8.961, 7.407, 14.552], [6.294, 6.576, 14.62], [3.677, 5.579, 14.601], [9.953, 4.698, 14.461], [7.969, 10.112, 14.468], [5.3, 9.185, 14.614], [2.679, 8.202, 14.599], [7.191, 3.906, 14.474], [4.488, 11.86, 14.551], [10.736, 10.888, 14.455], [10.759, 6.463, 16.643], [8.101, 5.602, 16.622], [5.413, 4.7, 16.649], [2.689, 3.777, 16.612], [9.834, 9.192, 16.615], [7.174, 8.326, 16.652], [4.481, 7.389, 16.69], [8.967, 11.879, 16.564], [6.277, 11.006, 16.622], [3.55, 10.079, 16.644], [8.964, 7.394, 18.746], [6.275, 6.498, 18.746], [3.587, 5.601, 18.746], [9.861, 4.705, 18.746], [8.068, 10.083, 18.746], [5.379, 9.186, 18.746], [2.69, 8.29, 18.746], [7.172, 3.809, 18.746], [4.483, 11.875, 18.746], [10.757, 10.979, 18.746], [10.757, 6.498, 20.784], [8.068, 5.601, 20.784], [5.379, 4.705, 20.784], [2.69, 3.809, 20.784], [9.861, 9.186, 20.784], [7.172, 8.29, 20.784], [4.483, 7.394, 20.784], [8.964, 11.875, 20.784], [6.276, 10.979, 20.784], [3.587, 10.083, 20.784]]}, "run_times": ["search of a film's placings with PET-MAD (112 atoms): 50 s on 16 vCPUs (AMD EPYC).", "r²SCAN+rVV10 relaxation of a slab, 5 runs (40 to 112 atoms): 45 to 190 s each on 16 vCPUs (AMD EPYC, Intel Xeon)."]}